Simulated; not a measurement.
{"formula": "Mg3FeO4", "space_group": "C2/m", "property": "Bader charges", "method": {"name": "r²SCAN+U (U = 2.5 eV on Fe), with Bader's analysis of the density", "program": "our DFT code", "known_error": "In our tests on over 100 crystals, our DFT code's and VASP's mean charges of an element differed by 0.01 e in the median, and by about 0.3 e at most, in perchlorates, where our DFT code's match a calculation with all the electrons."}, "notes": ["Sites are numbered by element in the order of the structure's list, and are given only where an element's atoms differ by 0.05 e or more.", "A Bader charge is not an oxidation state: in a salt it's usually smaller, and in an alloy it also counts how the atoms share the space.", "Our own script averages the atoms' charges, and gives any maximum of the density on a bond between two like atoms of a non-metal or metalloid to those atoms.", "The remaining notes are on the crystal's structure and ground state.", "In our tests on oxides, the gap in r²SCAN with a U missed measured ones by 0.5 eV on average, and was about as often too wide as too narrow.", "r²SCAN+U can choose the wrong magnetic order, or give one to a crystal that really has none.", "With a U, an order of the d orbitals can distort a crystal far more than it really does."], "caution": "The crystal's structure or ground state is in some doubt; see the notes after the results.", "values": {"mean_charges_e": {"Mg": 1.75, "Fe": 1.39, "O": -1.66}, "charges_of_unlike_sites_e": {"O1": -1.69, "O2": -1.63}, "mean_basin_volumes_Å3": {"Mg": 4.5, "Fe": 9.1, "O": 13.5}}, "structure": {"cell": {"a": 5.986, "b": 8.556, "c": 2.986, "beta": 91.38}, "sites": [["Mg", "2a", 0, 0, 0], ["Mg", "4f", 0.25, 0.25, 0.5], ["Fe", "2b", 0, 0.5, 0], ["O", "4g", 0, 0.2435, 0], ["O", "4i", 0.2446, 0, 0.518]], "relaxed_in": "r²SCAN+U (U = 2.5 eV on Fe)", "starting_structure": "a calculated one from the Alexandria database"}, "ground_state": {"method": "r²SCAN+U", "program": "our DFT code", "energy_above_hull_meV_per_atom": 13, "magnetic_order": "antiferromagnetic"}, "notes_on_the_results": {"notes": ["The remaining notes are on the crystal's structure and ground state.", "The crystal's relaxation began in space group Cmmm with 8 atoms in the primitive cell, and didn't keep that symmetry.", "The lowest calculated mixture of competing phases rests on the fitted energy of Fe, with which that metal's compounds are usually off by 0.1 eV for each of its atoms, and seldom by over 0.3. Alloys and other metal-rich compounds of Fe are left out in r²SCAN+U, and one of them might lower the mixture."]}, "run_times": {"this_property": ["Our DFT code, r²SCAN+U single point with Bader charges (16 atoms, 294 k-points, spin-polarised): 25 s on 16 vCPUs (AMD EPYC)."]}}